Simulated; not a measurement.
{"material": "RuAl(110) on HfO₂(210) (polar orthorhombic hafnia structure)", "family": "metal films on oxides and halides", "design": {"metal": "RuAl(110)", "substrate": "o-HfO2(210)"}, "interface": "RuAl(110) on HfO₂(210) (polar orthorhombic hafnia structure)", "metal_structure": "caesium chloride", "model": "A clean film on a clean face, at 0 K. It is strained to a common cell with at least six of its atoms to a layer, and never to a smaller one or a multiple of that, even where the two lattices match, so it usually meets the face at many different sites. The work of adhesion is the work to part them, or twice the metal's surface energy if that is less. The contact angle follows from it by the Young–Dupré equation.", "method": "r²SCAN+rVV10 with PAW at 450 eV, in the DFT code. The learned potential PET-MAD searched for the face's reconstruction and the film's placing, and DFT relaxed the lowest that it found, with the ceramic's lower half held and the film's outer layers rigid. There is no dipole correction. Each material's crystal and surface energy, and an insulator's band edges, were calculated once beforehand, and aren't among this design's timed runs.", "check_against_measurements": {"summary": "The work of adhesion was compared with published wetting, mostly read at second hand (Harding 1970, Ogino 1973, Li 1992, Gladkikh 2015, and others). Nearly all is of liquid drops, whose works were divided by 0.78, the median ratio of the liquids' measured tensions to the calculated surface energies. On 46 pairs, changes were 0.73 J/m² off, against 0.84 for predicting none, but changes of substrate alone were no better than predicting none, and Fe, Co and Ni on silica came out about 1 J/m² too low. So the least change is supported only for a change of metal. A single contact angle, fitted to all pairs, does better, at 0.60. Pairs that reacted in the laboratory were left out, though some are allowed here, such as Ti on MgO. The angle was not scored, and the height and the barrier are unchecked. Three pairs that were found later, on Y₂O₃ and BaTiO₃, were missed by 0.4 to 0.6 J/m², and leave those figures nearly as they are. Only 16 of the listed crystals were compared, so the rest are unchecked, as are films of Sb, Bi and compounds.", "properties": {"work of adhesion": {"bar": "missed, with an error in a change of 0.73 J/m² where at most 0.45 was allowed, and 73% of signs right where 80% were needed", "least_change_taken_as_resolved": "0.8 J/m²"}}, "failed": {"a work of adhesion's change between two substrates": "an error in a change of 0.68 J/m², against a bar of 0.45 and 0.60 for predicting no change"}}, "warnings": ["The film is perfectly ordered, and none of its elements is let gather at a face. Its contact angle is only formal."], "work_of_adhesion_J_per_m2": 1.51, "work_to_part_J_per_m2": 1.51, "work_to_part_before_sides_relax_J_per_m2": 2.26, "work_to_part_by_PET_MAD_J_per_m2": 1.18, "given_back_as_sides_relax_J_per_m2": {"film": 0.22, "ceramic": 0.53}, "contact_angle_degrees": 116, "metal_surface_energy_J_per_m2": 2.7, "ceramic_surface_energy_mean_of_both_faces_J_per_m2": 1.91, "first_layer_above_highest_ceramic_atom_angstrom": 1.76, "first_layer_to_nearest_ceramic_atom": {"Al–O": {"least_angstrom": 1.84, "mean_angstrom": 2.64, "film_atoms": 9, "film_atoms_near_the_least": 4, "near_means_within_angstrom": 0.35}, "Al–Hf": {"least_angstrom": 2.74, "mean_angstrom": 3.17, "film_atoms": 9, "film_atoms_near_the_least": 4, "near_means_within_angstrom": 0.35}, "Ru–O": {"least_angstrom": 2.02, "mean_angstrom": 2.72, "film_atoms": 9, "film_atoms_near_the_least": 4, "near_means_within_angstrom": 0.35}, "Ru–Hf": {"least_angstrom": 2.58, "mean_angstrom": 3.13, "film_atoms": 9, "film_atoms_near_the_least": 2, "near_means_within_angstrom": 0.35}}, "in_the_top_angstrom_of_a_cell_of_the_bare_face": "4 O and 2 Hf", "area_angstrom2": 114.2, "film_principal_strains": [0.0319, -0.019], "angle_as_laid_between_film_shortest_in_plane_bond_and_face_shortest_repeat_degrees": 29.3, "k_mesh": [3, 2, 1], "electron_barrier_with_HSE06_edges_eV": 2.65, "ceramic_HSE06_gap_on_its_mesh_eV": 6.14, "barrier_range_over_the_middle_atoms_eV": 0.87, "barrier_definition": "The bulk's HSE06 conduction edge, lined up on the electrostatic potential at the slab's middle atoms, less the slab's r²SCAN+rVV10 Fermi level. The range is the span of those atoms' line-ups. That span is between single sites of a thin, relaxed slab, and isn't the mean's error. In 173 test designs the innermost atoms alone moved the mean by at most about 0.25 eV.", "bulk_HSE06_and_r2SCAN_edges_seconds_on_16_CPUs": 103, "crystals": ["HfO₂ is indexed in Pca21, with a = 5.230 Å, b = 5.018 Å, c = 5.045 Å, as DFT relaxed it. It started from the Materials Project's entry mp-685097, which PET-MAD relaxed first.", "RuAl is indexed in Pm-3m, with a = 2.977 Å, as DFT relaxed it. It started from the Crystallography Open Database's entry 1527371, which PET-MAD relaxed first."], "structure_relaxed_by_PET_MAD": {"cell_angstrom": [[0.0, -10.09, 0.0], [11.317, -5.045, 0.0], [0.0, 0.0, 27.936]], "elements": ["O", "O", "Hf", "Hf", "Hf", "Hf", "O", "O", "O", "O", "O", "O", "O", "O", "O", "O", "O", "O", "Hf", "Hf", "Hf", "Hf", "O", "O", "O", "O", "Hf", "Hf", "Hf", "Hf", "O", "O", "O", "O", "O", "O", "O", "O", "O", "O", "O", "O", "Hf", "Hf", "Hf", "Hf", "O", "O", "O", "O", "Hf", "Hf", "Hf", "Hf", "O", "O", "O", "O", "O", "O", "O", "O", "O", "O", "O", "O", "Hf", "Hf", "Hf", "Hf", "O", "O", "O", "O", "Hf", "Hf", "Hf", "Hf", "O", "O", "O", "O", "O", "O", "O", "O", "O", "O", "O", "O", "Hf", "Hf", "Hf", "Hf", "O", "O", "Al", "Al", "Al", "Al", "Al", "Al", "Al", "Al", "Al", "Ru", "Ru", "Ru", "Ru", "Ru", "Ru", "Ru", "Ru", "Ru", "Al", "Al", "Al", "Al", "Al", "Al", "Al", "Al", "Al", "Ru", "Ru", "Ru", "Ru", "Ru", "Ru", "Ru", "Ru", "Ru", "Al", "Al", "Al", "Al", "Al", "Al", "Al", "Al", "Al", "Ru", "Ru", "Ru", "Ru", "Ru", "Ru", "Ru", "Ru", "Ru", "Al", "Al", "Al", "Al", "Al", "Al", "Al", "Al", "Al", "Ru", "Ru", "Ru", "Ru", "Ru", "Ru", "Ru", "Ru", "Ru"], "positions_angstrom": [[10.199, -9.206, 5.508], [10.199, -14.25, 5.508], [0.212, -8.022, 6.302], [0.212, -2.978, 6.302], [5.941, -9.956, 6.146], [5.941, -4.911, 6.146], [4.4, -8.933, 5.5], [4.4, -3.888, 5.5], [7.528, -8.741, 6.277], [7.528, -3.696, 6.277], [7.642, -6.174, 6.505], [7.642, -11.219, 6.505], [1.828, -9.152, 6.467], [1.828, -4.107, 6.467], [1.839, -6.641, 6.583], [1.839, -1.596, 6.583], [5.186, -6.652, 6.861], [5.186, -11.697, 6.861], [3.476, -7.803, 6.874], [3.476, -2.758, 6.874], [9.126, -9.978, 7.008], [9.126, -4.933, 7.008], [10.366, -6.66, 7.223], [10.366, -11.705, 7.223], [5.681, -9.193, 7.959], [5.681, -4.148, 7.959], [7.016, -7.485, 7.928], [7.016, -12.53, 7.928], [1.586, -10.247, 8.193], [1.586, -5.202, 8.193], [11.048, -9.111, 8.012], [11.048, -14.156, 8.012], [3.173, -8.876, 8.583], [3.173, -3.831, 8.583], [3.252, -6.34, 8.79], [3.252, -11.385, 8.79], [8.513, -8.822, 8.686], [8.513, -13.867, 8.686], [8.553, -6.32, 8.994], [8.553, -11.365, 8.994], [0.805, -6.847, 9.258], [0.805, -1.802, 9.258], [10.24, -7.563, 9.221], [10.24, -12.608, 9.221], [4.739, -10.086, 9.523], [4.739, -5.041, 9.523], [5.848, -6.874, 9.529], [5.848, -11.919, 9.529], [1.327, -9.368, 10.265], [1.339, -4.322, 10.252], [2.487, -7.617, 10.277], [2.484, -2.563, 10.304], [8.335, -10.068, 10.561], [8.352, -4.995, 10.548], [6.462, -9.344, 10.536], [6.467, -4.287, 10.554], [10.0, -8.832, 10.814], [10.003, -13.856, 10.846], [10.114, -6.279, 11.128], [10.106, -11.334, 11.136], [3.989, -8.877, 11.039], [4.009, -3.823, 11.05], [4.064, -6.357, 11.221], [4.118, -11.406, 11.279], [7.558, -6.592, 11.757], [7.594, -11.665, 11.783], [5.718, -7.661, 11.546], [5.773, -2.594, 11.604], [0.318, -10.068, 11.886], [0.303, -5.029, 11.854], [1.558, -6.752, 11.916], [1.563, -1.671, 11.92], [8.238, -9.221, 12.594], [8.225, -4.149, 12.614], [9.431, -7.538, 12.636], [9.419, -12.538, 12.707], [3.849, -10.281, 12.928], [3.857, -5.186, 12.858], [2.068, -9.278, 12.982], [2.072, -4.215, 12.918], [5.446, -9.086, 13.137], [5.455, -4.03, 13.173], [5.436, -6.564, 13.306], [5.51, -11.594, 13.448], [10.945, -8.712, 13.187], [10.93, -13.767, 13.263], [11.035, -6.234, 13.762], [11.027, -11.268, 13.698], [2.851, -6.287, 14.401], [3.04, -1.532, 14.364], [1.27, -7.551, 13.789], [1.276, -2.575, 13.838], [7.014, -10.308, 13.783], [7.024, -5.402, 13.624], [8.405, -6.782, 14.15], [8.378, -11.846, 14.324], [12.339, -13.209, 16.454], [8.614, -11.49, 16.114], [4.76, -9.77, 16.268], [13.609, -10.38, 16.004], [9.823, -8.753, 16.205], [5.984, -6.988, 16.265], [10.947, -16.063, 15.713], [7.334, -14.3, 16.323], [14.868, -17.569, 16.006], [13.47, -15.407, 16.105], [9.901, -13.768, 16.113], [6.049, -12.03, 16.071], [14.866, -12.596, 16.091], [11.129, -10.965, 15.991], [7.282, -9.223, 16.225], [12.328, -8.187, 16.34], [8.459, -6.516, 16.13], [4.854, -4.698, 16.174], [14.208, -14.028, 18.235], [10.458, -12.321, 18.205], [6.654, -10.686, 18.228], [15.474, -11.201, 18.208], [11.659, -9.598, 18.287], [7.944, -7.834, 18.299], [12.982, -16.76, 18.263], [9.195, -15.127, 18.209], [5.429, -13.418, 18.22], [11.67, -14.617, 18.275], [7.957, -12.87, 18.218], [15.466, -16.275, 18.206], [12.992, -11.724, 18.256], [9.178, -10.114, 18.222], [5.397, -8.411, 18.272], [10.448, -7.261, 18.187], [6.672, -5.606, 18.294], [14.222, -8.961, 18.184], [12.331, -13.173, 20.33], [8.559, -11.491, 20.33], [4.787, -9.81, 20.33], [13.589, -10.37, 20.33], [9.816, -8.689, 20.33], [6.044, -7.007, 20.33], [11.074, -15.976, 20.33], [7.302, -14.294, 20.33], [14.846, -17.657, 20.33], [13.589, -15.415, 20.33], [9.816, -13.734, 20.33], [6.044, -12.052, 20.33], [14.846, -12.613, 20.33], [11.074, -10.931, 20.33], [7.302, -9.249, 20.33], [12.331, -8.128, 20.33], [8.559, -6.447, 20.33], [4.787, -4.765, 20.33], [14.218, -14.014, 22.435], [10.445, -12.332, 22.435], [6.673, -10.651, 22.435], [15.475, -11.211, 22.435], [11.703, -9.53, 22.435], [7.93, -7.848, 22.435], [12.96, -16.817, 22.435], [9.188, -15.135, 22.435], [5.415, -13.453, 22.435], [11.703, -14.574, 22.436], [7.93, -12.893, 22.436], [15.475, -16.256, 22.436], [12.96, -11.772, 22.436], [9.188, -10.09, 22.436], [5.415, -8.408, 22.436], [10.445, -7.287, 22.436], [6.673, -5.606, 22.436], [14.218, -8.969, 22.436]]}, "structure_relaxed_by_DFT": {"cell_angstrom": [[0.0, -10.09, 0.0], [11.317, -5.045, 0.0], [0.0, 0.0, 27.936]], "elements": ["O", "O", "Hf", "Hf", "Hf", "Hf", "O", "O", "O", "O", "O", "O", "O", "O", "O", "O", "O", "O", "Hf", "Hf", "Hf", "Hf", "O", "O", "O", "O", "Hf", "Hf", "Hf", "Hf", "O", "O", "O", "O", "O", "O", "O", "O", "O", "O", "O", "O", "Hf", "Hf", "Hf", "Hf", "O", "O", "O", "O", "Hf", "Hf", "Hf", "Hf", "O", "O", "O", "O", "O", "O", "O", "O", "O", "O", "O", "O", "Hf", "Hf", "Hf", "Hf", "O", "O", "O", "O", "Hf", "Hf", "Hf", "Hf", "O", "O", "O", "O", "O", "O", "O", "O", "O", "O", "O", "O", "Hf", "Hf", "Hf", "Hf", "O", "O", "Al", "Al", "Al", "Al", "Al", "Al", "Al", "Al", "Al", "Ru", "Ru", "Ru", "Ru", "Ru", "Ru", "Ru", "Ru", "Ru", "Al", "Al", "Al", "Al", "Al", "Al", "Al", "Al", "Al", "Ru", "Ru", "Ru", "Ru", "Ru", "Ru", "Ru", "Ru", "Ru", "Al", "Al", "Al", "Al", "Al", "Al", "Al", "Al", "Al", "Ru", "Ru", "Ru", "Ru", "Ru", "Ru", "Ru", "Ru", "Ru", "Al", "Al", "Al", "Al", "Al", "Al", "Al", "Al", "Al", "Ru", "Ru", "Ru", "Ru", "Ru", "Ru", "Ru", "Ru", "Ru"], "positions_angstrom": [[10.199, -9.206, 5.508], [10.199, -14.25, 5.508], [0.212, -8.022, 6.302], [0.212, -2.978, 6.302], [5.941, -9.956, 6.146], [5.941, -4.911, 6.146], [4.4, -8.933, 5.5], [4.4, -3.888, 5.5], [7.528, -8.741, 6.277], [7.528, -3.696, 6.277], [7.642, -6.174, 6.505], [7.642, -11.219, 6.505], [1.828, -9.152, 6.467], [1.828, -4.107, 6.467], [1.839, -6.641, 6.583], [1.839, -1.596, 6.583], [5.186, -6.652, 6.861], [5.186, -11.697, 6.861], [3.476, -7.803, 6.874], [3.476, -2.758, 6.874], [9.126, -9.978, 7.008], [9.126, -4.933, 7.008], [10.366, -6.66, 7.223], [10.366, -11.705, 7.223], [5.681, -9.193, 7.959], [5.681, -4.148, 7.959], [7.016, -7.485, 7.928], [7.016, -12.53, 7.928], [1.586, -10.247, 8.193], [1.586, -5.202, 8.193], [11.048, -9.111, 8.012], [11.048, -14.156, 8.012], [3.173, -8.876, 8.583], [3.173, -3.831, 8.583], [3.252, -6.34, 8.79], [3.252, -11.385, 8.79], [8.513, -8.822, 8.686], [8.513, -13.867, 8.686], [8.553, -6.32, 8.994], [8.553, -11.365, 8.994], [0.805, -6.847, 9.258], [0.805, -1.802, 9.258], [10.24, -7.563, 9.221], [10.24, -12.608, 9.221], [4.739, -10.086, 9.523], [4.739, -5.041, 9.523], [5.848, -6.874, 9.529], [5.848, -11.919, 9.529], [1.334, -9.375, 10.243], [1.348, -4.329, 10.231], [2.491, -7.619, 10.28], [2.492, -2.568, 10.313], [8.337, -10.071, 10.567], [8.354, -4.993, 10.554], [6.465, -9.348, 10.52], [6.461, -4.3, 10.548], [10.007, -8.84, 10.793], [10.012, -13.868, 10.818], [10.123, -6.283, 11.11], [10.124, -11.34, 11.114], [3.99, -8.873, 11.019], [4.014, -3.821, 11.036], [4.076, -6.353, 11.208], [4.144, -11.402, 11.29], [7.564, -6.605, 11.73], [7.613, -11.704, 11.711], [5.723, -7.66, 11.546], [5.792, -2.595, 11.625], [0.332, -10.078, 11.876], [0.318, -5.04, 11.851], [1.585, -6.751, 11.906], [1.587, -1.672, 11.91], [8.246, -9.223, 12.577], [8.212, -4.143, 12.583], [9.441, -7.54, 12.62], [9.416, -12.532, 12.687], [3.853, -10.293, 12.94], [3.852, -5.2, 12.846], [2.081, -9.276, 12.941], [2.081, -4.208, 12.874], [5.451, -9.093, 13.09], [5.45, -4.04, 13.159], [5.439, -6.563, 13.303], [5.548, -11.592, 13.488], [10.954, -8.718, 13.153], [10.933, -13.764, 13.209], [11.055, -6.243, 13.729], [11.043, -11.276, 13.664], [2.842, -6.279, 14.372], [3.034, -1.534, 14.343], [1.268, -7.58, 13.785], [1.279, -2.606, 13.849], [7.023, -10.25, 13.823], [7.031, -5.399, 13.613], [8.446, -6.74, 14.11], [8.382, -11.806, 14.265], [12.359, -13.195, 16.456], [8.619, -11.514, 16.062], [4.747, -9.768, 16.278], [13.61, -10.37, 15.974], [9.821, -8.753, 16.18], [5.975, -7.017, 16.254], [10.947, -16.054, 15.646], [7.361, -14.287, 16.324], [14.845, -17.586, 15.995], [13.474, -15.412, 16.107], [9.927, -13.777, 16.187], [6.012, -12.039, 16.041], [14.834, -12.603, 16.072], [11.133, -10.982, 15.969], [7.282, -9.244, 16.255], [12.327, -8.186, 16.359], [8.439, -6.509, 16.12], [4.884, -4.713, 16.151], [14.2, -14.036, 18.239], [10.465, -12.306, 18.223], [6.634, -10.689, 18.235], [15.474, -11.198, 18.199], [11.636, -9.605, 18.296], [7.943, -7.822, 18.306], [12.984, -16.75, 18.28], [9.157, -15.137, 18.228], [5.426, -13.433, 18.215], [11.65, -14.625, 18.258], [7.946, -12.855, 18.216], [15.465, -16.288, 18.208], [12.999, -11.721, 18.258], [9.168, -10.118, 18.208], [5.379, -8.401, 18.266], [10.445, -7.239, 18.162], [6.658, -5.609, 18.287], [14.216, -8.97, 18.16], [12.327, -13.173, 20.314], [8.554, -11.492, 20.314], [4.782, -9.81, 20.314], [13.584, -10.371, 20.314], [9.812, -8.689, 20.314], [6.039, -7.007, 20.314], [11.069, -15.976, 20.314], [7.297, -14.294, 20.314], [14.842, -17.658, 20.314], [13.584, -15.416, 20.314], [9.812, -13.734, 20.314], [6.039, -12.052, 20.314], [14.842, -12.613, 20.314], [11.069, -10.931, 20.314], [7.297, -9.25, 20.314], [12.327, -8.128, 20.314], [8.554, -6.447, 20.314], [4.782, -4.765, 20.314], [14.213, -14.014, 22.419], [10.44, -12.332, 22.419], [6.668, -10.651, 22.419], [15.47, -11.211, 22.419], [11.698, -9.53, 22.419], [7.926, -7.848, 22.419], [12.955, -16.817, 22.419], [9.183, -15.135, 22.419], [5.411, -13.454, 22.419], [11.698, -14.575, 22.419], [7.926, -12.893, 22.419], [15.47, -16.256, 22.419], [12.955, -11.772, 22.419], [9.183, -10.09, 22.419], [5.411, -8.409, 22.419], [10.44, -7.288, 22.419], [6.668, -5.606, 22.419], [14.213, -8.969, 22.419]]}, "run_times": ["search of a film's placings with PET-MAD (168 atoms): 242 s on 16 vCPUs (AMD EPYC).", "r²SCAN+rVV10 relaxation of a slab, 5 runs (72 to 168 atoms): 47 to 2,062 s each on 16 vCPUs (AMD EPYC, Intel Xeon).", "r²SCAN+rVV10 levels of a slab (168 atoms): 144 s on 16 vCPUs (AMD EPYC)."]}